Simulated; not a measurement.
{"series": "Ag adatoms on faces of Ru", "what_changes": "the face", "about": "These values are gathered from the members' own records, and the series may have further members that aren't given here. A pair of members is compared in the methods that have both. The methods disagree on it if two put it in opposite orders, each by more than any stated margin, and it's otherwise too close to tell if one is within that margin. Signs are counted likewise. A percentage is null where the mean size is within the margin. Agreement between methods doesn't show that they're right.", "quantities": [{"quantity": "barrier for hopping, in the easiest direction, in eV", "methods_and_checks": ["Plane-wave PAW in the DFT code. Sites and paths were searched on a learned potential that was corrected to each member's first method, and were converged in every semilocal one, while any hybrid's values are single points. A barrier for hopping is the highest saddle on the lowest route that was found from the adatom's lowest site to a copy of it, less that site's energy. On flat faces, mostly of metals, r²SCAN+rVV10's barriers have a median error of 26% against 87 measurements, which misses our mark of 20%."], "members": [{"member": "Ru(0001)", "note": "Its own record lists a doubt.", "r²SCAN+rVV10": 0.07, "PBEsol": 0.075, "RPBE": 0.055}, {"member": "Ru(10-10)", "note": "Its own record lists a doubt.", "PBEsol": 0.165, "r²SCAN+rVV10": 0.14, "RPBE": 0.125}], "agreement": {"margin": 0.02, "all methods": {"on_each_member's_sign": {"agree": 2, "disagree": 0}, "on_each_pair's_order": {"agree": 1, "disagree": 0}}, "PBEsol against r²SCAN+rVV10": {"on_each_member's_sign": {"agree": 2, "disagree": 0}, "on_each_pair's_order": {"agree": 1, "disagree": 0}, "mean_difference": 0.015, "mean_absolute_difference_as_percent_of_the_mean_size": 14.3, "mean_absolute_difference_in_changes_between_members_as_percent_of_their_mean_size": 28.6}, "RPBE against r²SCAN+rVV10": {"on_each_member's_sign": {"agree": 2, "disagree": 0}, "on_each_pair's_order": {"agree": 1, "disagree": 0}, "mean_difference": -0.015, "mean_absolute_difference_as_percent_of_the_mean_size": 14.3, "mean_absolute_difference_in_changes_between_members_as_percent_of_their_mean_size": 0.0}}}, {"quantity": "adsorption energy, in eV", "methods_and_checks": ["Plane-wave PAW in the DFT code. Sites and paths were searched on a learned potential that was corrected to each member's first method, and were converged in every semilocal one, while any hybrid's values are single points. An adsorption energy is from the clean slab and the free atom, and is negative where the atom binds. Against 26 measured adsorption energies of metal atoms, nearly all on metals, r²SCAN+rVV10's median error is 26% (0.53 eV; always guessing the measured median gives 15%), and it binds too strongly in 21. That misses our mark of 10%."], "members": [{"member": "Ru(0001)", "note": "Its own record lists a doubt.", "r²SCAN+rVV10": -3.012, "PBEsol": -2.955, "RPBE": -2.142}, {"member": "Ru(10-10)", "note": "Its own record lists a doubt.", "PBEsol": -3.18, "r²SCAN+rVV10": -3.243, "RPBE": -2.263}], "agreement": {"margin": 0.02, "all methods": {"on_each_member's_sign": {"agree": 2, "disagree": 0}, "on_each_pair's_order": {"agree": 1, "disagree": 0}}, "PBEsol against r²SCAN+rVV10": {"on_each_member's_sign": {"agree": 2, "disagree": 0}, "on_each_pair's_order": {"agree": 1, "disagree": 0}, "mean_difference": 0.06, "mean_absolute_difference_as_percent_of_the_mean_size": 1.9, "mean_absolute_difference_in_changes_between_members_as_percent_of_their_mean_size": 2.6}, "RPBE against r²SCAN+rVV10": {"on_each_member's_sign": {"agree": 2, "disagree": 0}, "on_each_pair's_order": {"agree": 1, "disagree": 0}, "mean_difference": 0.925, "mean_absolute_difference_as_percent_of_the_mean_size": 29.6, "mean_absolute_difference_in_changes_between_members_as_percent_of_their_mean_size": 47.6}}}]}